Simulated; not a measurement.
{"formula": "WCrMn2Fe2Al2", "space_group": "P-4m2", "property": "orbital make-up of the electronic states", "method": {"name": "r²SCAN, with Löwdin's projections of the states", "program": "our DFT code", "known_error": "In our tests on 61 crystals, our DFT code and VASP agreed within 0.05 eV on a centre and 1 point on a share nine times in ten, but another choice of orbitals often changes a share by 10 to 60% of itself, and typically moves a centre by 0.1 eV, or by 0.3 for an early metal's d and 0.7 for a metal's p."}, "notes": ["Our DFT code projects the states on free atoms' orbitals, made orthogonal by Löwdin's method, and our own script averages over energy, so counts and shares are approximate.", "A shell's centre is the mean energy of the middle 80% of its filled states, over all its element's atoms, and its marks are the means around their 10% and 90% points. Its count includes its share of the bonds, so a formally empty shell has one too.", "Energies are from the Fermi level, and states are counted down to −12 eV, or −17 for W 5d, Cr 3d and Al 3p. A shell may have gaps between its marks, so its centre is a mean and needn't be a level. Weight in a distant band can pull a mark far out, and the centre too.", "Densities of states are of both spins, and are converged to about 5%, except beside narrow peaks and in dips. Those at the Fermi level are averaged over about 0.1 eV, so beside a steep edge they take in its tail.", "The rest of the states lies in shells that aren't named, such as most elements' outer s, or in no orbital, as between the atoms. Most metals' empty p shells aren't projected on, so their neighbours' counts and shares take in part of that weight.", "These states are calculated without spin–orbit coupling, which would split W 5d.", "The remaining notes are on the crystal's structure and ground state.", "r²SCAN puts the magnetic metals Cr, Fe and Co too low in energy beside many of their compounds, so one that has been made can seem unstable, most of all where that element is among its competing phases.", "r²SCAN can give a metal moments that are too large, or that the real one lacks, and can choose the wrong order."], "structure": {"cell": {"a": 4.184, "c": 6.2}, "sites": [["W", "1a", 0, 0, 0], ["Cr", "1c", 0.5, 0.5, 0.5], ["Mn", "2g", 0, 0.5, 0.2554], ["Fe", "2g", 0, 0.5, 0.7583], ["Al", "1b", 0.5, 0.5, 0], ["Al", "1d", 0, 0, 0.5]], "relaxed_in": "r²SCAN", "starting_structure": "a calculated one from the Open Quantum Materials Database"}, "values": {"filled_shells": {"W 5d": {"electrons_per_atom": 5.2, "centre_eV": -2.84, "lower_mark_eV": -5.3, "upper_mark_eV": -0.9}, "Cr 3d": {"electrons_per_atom": 5.0, "centre_eV": -2.75, "lower_mark_eV": -4.4, "upper_mark_eV": -1.0}, "Mn 3d": {"electrons_per_atom": 5.7, "centre_eV": -2.92, "lower_mark_eV": -4.6, "upper_mark_eV": -1.1}, "Fe 3d": {"electrons_per_atom": 6.7, "centre_eV": -2.95, "lower_mark_eV": -4.6, "upper_mark_eV": -0.9}, "Al 3p": {"electrons_per_atom": 2.7, "centre_eV": -3.62, "lower_mark_eV": -6.3, "upper_mark_eV": -1.0}}, "states_at_the_fermi_level_per_eV_per_atom": 0.83, "mean_states_per_eV_per_atom_in_ranges_from_the_fermi_level": {"−1.5 to 0 eV": 0.58, "−0.3 to 0 eV": 0.52, "0 to 0.3 eV": 1.04, "0 to 1.5 eV": 0.81}, "shares_at_the_fermi_level_percent": {"Fe 3d": 40, "Mn 3d": 23, "Cr 3d": 15, "Al 3p": 7, "W 5d": 7, "the rest": 8}, "states_at_the_fermi_level_per_eV_per_atom_of_its_element": {"W 5d": 0.46, "Cr 3d": 0.97, "Mn 3d": 0.77, "Fe 3d": 1.33, "Al 3p": 0.24}}, "ground_state": {"method": "r²SCAN", "program": "our DFT code", "energy_above_hull_meV_per_atom": 112, "magnetic_order": "antiferromagnetic"}, "notes_on_the_results": {"notes": ["Within 1.5 eV of the Fermi level the density of states, per eV and atom and averaged over about 0.1 eV, is highest (1.11) at +0.15 eV. It stays above half of that from −0.13 to +0.58 eV. Within 1.5 eV of the Fermi level it is lowest (0.43) at −1.40 eV."]}, "run_times": {"this_property": ["Our DFT code, r²SCAN single point with density of states (16 atoms, 243 k-points, 1,536-point k-mesh for the density of states, spin-polarised): 68 s on 16 vCPUs (AMD EPYC)."]}}